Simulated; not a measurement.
{"formula": "NH4FePO4·H2O", "space_group": "Pc", "property": "relaxed structure and formation energy", "method": {"name": "r²SCAN+U+rVV10 (U = 2.5 eV on Fe)", "program": "dft", "known_error": "On oxides and halides with a U in our tests, it missed measured formation enthalpies by 0.03 eV per atom and volumes by 2% on average. Its competing phases and elements may have used any of our builds. Put on one zero, their energies agreed within 0.13 meV per atom in nine of ten, but about one magnetic run in fifty ended in another state."}, "notes": ["A learned potential took the relaxation's first steps, and DFT finished it. No distortion of lower symmetry was looked for, except any that an order of spins or orbitals brings, so the crystal may be unstable against one.", "The hull is built from a list of measured and predicted phases of these elements, in the same method. Most of those were relaxed by a learned potential and then loosely by DFT, which in a few left the potential's cell as it was.", "The energies of the metals with a U, and of O₂, F₂ and Cl₂, each have a shift that is fitted to measured formation enthalpies.", "The formation energy leaves out zero-point energy, which matters with so much hydrogen, and in our tests those of compounds rich in N–H bonds lay 0.06 to 0.19 eV per atom below their measured enthalpies.", "A label such as H1 counts that element's sites, in the structure's order.", "The formation energy is relative to N₂ molecules, H₂ molecules, Fe's fitted energy, black P (measured enthalpies usually start from red P or else from white P, which lies higher) and O₂'s fitted energy.", "Its gap is called direct or indirect in the zone of the magnetic cell, which is twice as large as the crystal's primitive cell and folds its bands.", "In our tests on oxides, the gap in r²SCAN with a U missed measured ones by 0.5 eV on average, and was about as often too wide as too narrow.", "r²SCAN+U+rVV10 can choose the wrong magnetic order, or give one to a crystal that really has none.", "With a U, an order of the d orbitals can distort a crystal far more than it really does."], "caution": "Some of these results are doubtful; see the notes after them.", "structure": {"cell": {"a": 4.783, "b": 8.753, "c": 7.186, "beta": 128.32}, "sites": [["N", "2a", 0, 0.0298, 0], ["H", "2a", 0.1129, 0.1113, 0.1294], ["H", "2a", 0.1993, 0.0323, 0.5151], ["H", "2a", 0.3421, 0.2915, 0.8522], ["H", "2a", 0.5227, 0.3069, 0.1232], ["H", "2a", 0.8352, 0.0808, 0.8338], ["H", "2a", 0.8423, 0.0421, 0.5157], ["Fe", "2a", 0.8782, 0.4777, 0.0147], ["P", "2a", 0.4434, 0.3018, 0.513], ["O", "2a", 0.1393, 0.3256, 0.5245], ["O", "2a", 0.3616, 0.3711, 0.2849], ["O", "2a", 0.5257, 0.1306, 0.5294], ["O", "2a", 0.5702, 0.2847, 0.0113], ["O", "2a", 0.7869, 0.3891, 0.7205]], "relaxed_in": "r²SCAN+U+rVV10 (U = 2.5 eV on Fe)", "before_relaxation": {"source": "a calculated one from the Materials Project", "space_group": "Pmn2_1", "cell": {"a": 5.734, "b": 9.021, "c": 4.811}, "sites": [["N", "2a", 0, 0.0224, 0], ["H", "2a", 0, 0.954, 0.1775], ["H", "2a", 0, 0.9575, 0.8166], ["H", "4b", 0.1365, 0.3102, 0.557], ["H", "4b", 0.1487, 0.0875, 0.0035], ["Fe", "2a", 0, 0.4772, 0.1189], ["P", "2a", 0, 0.696, 0.5487], ["O", "2a", 0, 0.2991, 0.4329], ["O", "2a", 0, 0.662, 0.8611], ["O", "2a", 0, 0.8672, 0.5046], ["O", "4b", 0.2184, 0.626, 0.4002]]}}, "values": {"formation_energy_eV_per_atom": -1.375, "energy_above_hull_meV_per_atom": 0, "band_gap_eV": 3.34, "gap_is_direct": true, "least_direct_gap_eV": 3.34, "density_g_per_cm3": 2.63, "volume_Å3_per_atom": 8.43, "magnetic_order": "antiferromagnetic", "kind_of_order_is_decided_in_this_method": true, "net_moment_μB_per_formula_unit": 0.0, "dimensions_of_bonding": 2, "is_polar": true, "nearest_neighbours_Å": {"H–O": 0.98, "N–H": 1.02, "P–O": 1.52, "Fe–O": 2.03}, "neighbours": {"N": "4 H (1 at 1.02 and 3 at 1.04 Å)", "H1": "1 N at 1.02 Å, facing 1 O at 2.27 Å (N–H···O 139°)", "H2": "1 N at 1.04 Å, facing 1 O at 1.73 Å (N–H···O 177°)", "H3 and H4": "1 O at 0.98 Å, facing 1 O at 1.84 to 1.93 Å (O–H···O 142 to 169°)", "H5 and H6": "1 N at 1.04 Å, facing 1 O at 1.76 to 1.78 Å (N–H···O 169°)", "Fe": "6 O at 2.03 to 2.35 Å [FeO₆ octahedron, uneven bonds, angles 66 to 101°]", "P": "4 O at 1.52 to 1.57 Å", "O1": "1 P at 1.52 Å and 1 Fe at 2.10 Å (P–O–Fe 133°)", "O2 and O5": "1 P at 1.55 to 1.57 Å and 2 Fe at 2.03 to 2.35 Å", "O3": "1 P at 1.54 Å", "O4": "2 H at 0.98 Å (107° apart) and 1 Fe at 2.23 Å"}, "shortest_distances_of_other_pairs_Å": {"Fe–Fe": 3.61}, "lowest_mixture_of_other_formulas": [{"formula": "(NH4)7(HPO4)2(PO4)", "space_group": "P2_1", "share_of_atoms": 0.531, "formation_energy_eV_per_atom": -1.059, "structure_is_from": "the Materials Project"}, {"formula": "Fe3(PO4)2·4H2O", "space_group": "P2_1/c", "share_of_atoms": 0.383, "formation_energy_eV_per_atom": -1.656, "structure_is_from": "the Materials Project"}, {"formula": "Fe3(PO4)2", "space_group": "P2_1/c", "share_of_atoms": 0.066, "formation_energy_eV_per_atom": -2.142, "structure_is_from": "the Materials Project"}, {"formula": "Fe3O4", "space_group": "Pnma", "share_of_atoms": 0.018, "formation_energy_eV_per_atom": -1.661, "structure_is_from": "the Materials Project"}, {"formula": "Fe", "share_of_atoms": 0.003}], "energy_above_that_mixture_meV_per_atom": -8}, "measured": ["Measured on NH4FePO4(H2O) (orthorhombic, Pmn21): density 2.57 g/cm³."], "notes_on_the_results": {"notes": ["The crystal's relaxation began in space group Pmn2_1 with 28 atoms in the primitive cell, and didn't keep that symmetry.", "Through its 6 O, Fe shares an edge with 1 P, and corners with 4 Fe (Fe–O–Fe 118 to 121°) and 3 P. Through its 4 O, P shares an edge with 1 Fe, and corners with 3 Fe. That count leaves out N.", "The strongest bonds, judged by their lengths, form layers and separate NH₄ groups, and the shortest contact between those is H–O at 1.73 Å. Between atoms other than H it is N–O at 2.77 Å.", "Another structure of this formula, one from the Materials Project in space group P1, lies 1 meV per atom below the crystal, which counts as a tie, and has nearly the same volume.", "Another structure of this formula, one from the Materials Project in space group Pmn2_1, lies 2 meV per atom above the crystal, which counts as a tie, and has nearly the same volume.", "The lowest calculated mixture of competing phases rests on the fitted energy of Fe, with which that metal's compounds are usually off by 0.1 eV for each of its atoms, and seldom by over 0.3. Alloys and other metal-rich compounds of Fe are left out in r²SCAN+U+rVV10, and one of them might lower the mixture.", "Occupations of the d shells' natural orbitals, out of 1 for each spin, with U = 2.5 eV on Fe: Fe, majority 1.00 × 3, 0.99 × 2 and minority 0.99, 0.11, 0.07, 0.03 × 2.", "The electrons with a U may settle in several states, and this is the lowest that a search found in this cell. The orbitals with a U have less symmetry than the starting structure, and the atoms were free to follow."]}, "run_times": {"relaxation_and_ground_state": ["The learned potential PET-OMat, first guess at the structure, which DFT may not use (28 atoms): 15 s on 4 vCPUs (AMD EPYC).", "r²SCAN+U+rVV10 single point, 3 runs (28 atoms): from 24 s (40 k-points, light settings) to 43 s (36 k-points, spin-polarised) on 4 vCPUs (AMD EPYC), summing to 1.7 min.", "r²SCAN+U+rVV10 single point, 20 runs (spin-polarised): from 14 s (56 atoms, 16 k-points, light settings) to 28 s (56 atoms, 24 k-points, light settings) on 16 vCPUs (AMD EPYC), summing to 6.6 min.", "r²SCAN+U+rVV10 search for the lowest filling of the orbitals, 2 runs (28 atoms, 12 k-points, spin-polarised, light settings): 7.3 to 8.6 min each on 4 vCPUs (AMD EPYC).", "r²SCAN+U+rVV10 search for the lowest filling of the orbitals (56 atoms, 6 k-points, spin-polarised, light settings): 2.3 min on 16 vCPUs (AMD EPYC).", "r²SCAN+U+rVV10 relaxation, 5 runs (spin-polarised): from 37 s (28 atoms, 40 k-points, 8 steps) to 2.9 min (56 atoms, 90 k-points, 7 steps) on 16 vCPUs (AMD EPYC), summing to 6.8 min.", "r²SCAN+U+rVV10 single point with band energies, 2 runs (56 atoms, 90 k-points, spin-polarised): 56 s (bands at 10 k-points) and 1.7 min (bands at 69 k-points) on 16 vCPUs (AMD EPYC).", "Together these used 6.1 vCPU-hours."]}}